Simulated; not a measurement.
{"formula": "Ti2NbRu", "space_group": "P4/mmm", "property": "relaxed structure and formation energy", "method": {"name": "r²SCAN", "program": "dft", "known_error": "On alloys and other crystals with few anions or none in our tests, it missed measured formation enthalpies by 0.05 eV per atom and volumes by 1.5% on average. Its competing phases and elements may have used any of our builds. Put on one zero, their energies agreed within 0.13 meV per atom in nine of ten, but about one magnetic run in fifty ended in another state."}, "notes": ["A learned potential took the relaxation's first steps, and DFT finished it. No distortion of lower symmetry was looked for, except any that an order of spins or orbitals brings, so the crystal may be unstable against one.", "The hull is built from a list of measured and predicted phases of these elements, in the same method. Most of those were relaxed by a learned potential and then loosely by DFT, which in a few left the potential's cell as it was.", "In our tests the cohesive energies of 22 transition metals missed by 0.4 eV per atom on average, and a compound carries its elements' errors in proportion.", "The states at the Fermi level are averaged over about 0.1 eV.", "The formation energy is relative to ω-Ti (lower in r²SCAN than its usual form), bcc Nb and hcp Ru.", "Our list of phases has no other structure of this formula, so none was compared."], "structure": {"cell": {"a": 3.073, "c": 6.756}, "sites": [["Ti", "2g", 0, 0, 0.2759], ["Nb", "1c", 0.5, 0.5, 0], ["Ru", "1d", 0.5, 0.5, 0.5]], "relaxed_in": "r²SCAN", "before_relaxation": {"source": "a calculated one from the Alexandria database", "space_group": "P4/mmm", "cell": {"a": 3.082, "c": 6.775}, "sites": [["Ti", "2g", 0, 0, 0.2742], ["Nb", "1c", 0.5, 0.5, 0], ["Ru", "1d", 0.5, 0.5, 0.5]]}}, "values": {"formation_energy_eV_per_atom": -0.394, "energy_above_hull_meV_per_atom": 37, "cohesive_energy_eV_per_atom": 5.92, "band_gap_eV": 0.0, "states_at_fermi_level_per_eV_per_atom": 0.82, "unenhanced_sommerfeld_coefficient_mJ_per_K2_per_mol_of_atoms": 1.94, "density_g_per_cm3": 7.54, "volume_Å3_per_atom": 15.95, "magnetic_order": "none", "dimensions_of_bonding": 3, "is_polar": false, "nearest_neighbours_Å": {"Ti–Ru": 2.65, "Ti–Nb": 2.86}, "neighbours": {"Ti": "4 Ru at 2.65 Å, 4 Nb at 2.86 Å and 5 Ti (1 at 3.03 and 4 at 3.07 Å)", "Nb": "8 Ti at 2.86 Å, 4 Nb at 3.07 Å and 2 Ru at 3.38 Å", "Ru": "8 Ti at 2.65 Å, 4 Ru at 3.07 Å and 2 Nb at 3.38 Å"}, "lowest_mixture_of_other_formulas": [{"formula": "Ti3Ru2", "space_group": "I4/mmm", "share_of_atoms": 0.5, "formation_energy_eV_per_atom": -0.688, "structure_is_from": "our own calculations"}, {"formula": "Ti4Ru", "space_group": "R-3m", "share_of_atoms": 0.25, "formation_energy_eV_per_atom": -0.348, "structure_is_by_analogy": true}, {"formula": "Nb", "share_of_atoms": 0.25}], "energy_above_that_mixture_meV_per_atom": 37}, "notes_on_the_results": {"notes": ["No lower state came from starting with parallel or opposed spins. The first, coarse run had moments, which died in the relaxation."]}, "run_times": {"relaxation_and_ground_state": ["The learned potential PET-MAD, first guess at the structure, which DFT may not use (4 atoms): 13 s on 4 vCPUs (AMD EPYC).", "r²SCAN single point, 17 runs: from 6 s (4 atoms, 512 k-points, light settings) to 31 s (8 atoms, 256 k-points, spin-polarised, light settings) on 4 vCPUs, summing to 3.6 min.", "r²SCAN relaxation, 2 runs (4 atoms, 576 k-points, spin-polarised, 5 steps): 15 to 19 s each on 4 vCPUs (Intel Xeon).", "r²SCAN relaxation (4 atoms, 3,150 k-points, 6 steps): 13 s on 16 vCPUs (AMD EPYC).", "r²SCAN single point with band energies (4 atoms, 648 k-points, bands at 306 k-points): 23 s on 4 vCPUs (Intel Xeon).", "Together these used 22 vCPU-minutes."]}}